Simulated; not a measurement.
{"formula": "Ca3GeO", "space_group": "Pm-3m", "property": "point defect", "of": {"defect": "Tm on Ca's site"}, "method": {"name": "r²SCAN supercell at one k-point, searched from several starting structures in PBEsol, corrected for its size, and set against HSE06's band edges, with the 4f electrons of Tm held in the core, as many as Tm³⁺ has", "program": "VASP 6.6.1, with our DFT code for the band edges and the permittivity, and pydefect 0.10.1 for the correction", "known_error": "This sort of defect wasn't checked systematically, but donors' levels deeper than 0.1 eV were 0.4 eV from measured ones on average, and anion vacancies' 0.6 eV; any level at which the 4f shell of Tm gains or loses an electron is missing, and so is any charge that needs one; formation energies were 0.5 eV off for Schottky and Frenkel pairs, nearly all in halides, and a like calculation of neutral oxygen vacancies was 0.8 eV off."}, "notes": ["The 4f electrons of Tm are held in the core, so any band edge, level or trapping that they would bring is left out.", "O₂ is taken as no richer than at 1000 K and 1 bar, and all else is at 0 K.", "A DX centre isn't ruled out, since the search has missed that deep state of charge −1 in other such donors. Only the nearest neighbours are listed, so longer bonds may be left out.", "The remaining notes are on the crystal's structure and ground state.", "A measured crystal that otherwise matches it is reported with a distortion to a lower symmetry, which the calculated one lacks."], "caution": "Some of these results are doubtful; see the notes after them.", "structure": {"cell": {"a": 4.705}, "sites": [["Ca", "3c", 0, 0.5, 0.5], ["Ge", "1a", 0, 0, 0], ["O", "1b", 0.5, 0.5, 0.5]], "relaxed_in": "r²SCAN", "starting_structure": "a calculated one from the Materials Project"}, "values": {"host_band_gap_eV": 0.49, "stable_charges": [1, 0], "transition_levels": [{"charges": "+1/0", "above_valence_band_eV": 0.48, "below_conduction_band_eV": 0.0, "kind": "shallow donor"}], "formation_energy_with_fermi_level_at_valence_band_top_eV": {"+1": 0.16, "0": 0.64}, "formation_energy_with_fermi_level_in_mid_gap_eV": 0.4, "growth_for_these_energies": {"favours_the_defect": "most", "chemical_potentials_from_elements_at_0_K_eV": {"Tm": -0.23, "Ca": 0.0}, "in_equilibrium_with": ["elemental Ca", "solid Ca₂Ge from the Materials Project", "solid Tm₂O₃ from the Materials Project"]}}, "ground_state": {"method": "r²SCAN", "program": "our DFT code", "energy_above_hull_meV_per_atom": 0, "magnetic_order": "none"}, "notes_on_the_results": {"notes": ["Charges from +1 to −1 were calculated, in a supercell of 50 atoms whose images lie 10.5 Å apart. There, at one mean-value k-point, away from Γ, VASP relaxed seven defect structures with PBEsol, and then, with r²SCAN, the best at each charge that the defect held. A relaxation stops, often at its first step in the second functional, once it is predicted to gain under 4 meV more in the first or 8 meV in the second, and that gain is counted. One that runs out of steps may have up to 50 meV left. The size correction (after Kumagai and Oba) uses a static permittivity of 31, from our DFT code's perturbation theory with r²SCAN. That functional gives this crystal a direct gap of only 0.24 eV, so the permittivity is a rough one, from a coarse k-mesh that avoids the points of high symmetry.", "Aligned by the mean electrostatic potential, HSE06's valence-band top lies 0.14 eV below r²SCAN's, and its conduction-band bottom 0.12 eV above r²SCAN's, whose gap is 0.23 eV with the supercell's settings. Unless it is said below, a deep level stays put while those edges move, so its depth changes by that edge's shift.", "The level (+1/0) is shallow: no deeper state of its electron was found by a search that began in PBEsol, and a hydrogen-like model with a calculated band mass of 0.17 free-electron masses binds it by under 0.01 eV.", "At a charge of +1, it has 2 O at 2.25 Å and 4 Ge at 3.24 Å, where Ca had 2 O at 2.35 Å and 4 Ge at 3.33 Å.", "Another form of this crystal is 2 meV per atom lower, so this one may be unstable to a distortion that this supercell can't hold.", "The remaining notes are on the crystal's structure and ground state.", "In r²SCAN, a gap as narrow as this crystal's is often half the real one, or less."]}, "run_times": {"this_property": ["Our DFT code, r²SCAN single point (5 atoms, 5×5×5 k-mesh): 4 s on 4 vCPUs (AMD EPYC).", "Our DFT code, HSE06 single point (5 atoms, 128 k-points): 9 s on 16 vCPUs (AMD EPYC).", "Our DFT code, HSE06 single point with band energies (5 atoms, 128 k-points, bands at 2 k-points): 20 s on 16 vCPUs (AMD EPYC).", "Our DFT code, r²SCAN single point with band energies (5 atoms, 256 k-points, bands at 4 k-points): 6 s on 4 vCPUs (AMD EPYC).", "Our DFT code, r²SCAN DFPT permittivity and Born charges with their ground state (5 atoms, 5×5×5 k-mesh): 36 s on 4 vCPUs (AMD EPYC).", "Our DFT code, r²SCAN DFPT Γ-point phonons with their ground state (5 atoms, 5×5×5 k-mesh): 2.2 min on 4 vCPUs (AMD EPYC).", "pydefect, finite-size charge corrections, 6 runs: 2 s each on 4 vCPUs (AMD EPYC), summing to 12 s.", "Its runs, timed or not, include those on the perfect crystal, and any on an element, but not those behind its hull of competing phases."]}}